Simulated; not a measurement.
{"material": "Ti₅Ge₃ on AlGaSb₂(001)", "family": "semiconductors under one contact", "design": {"semiconductor": "AlGaSb2", "face": "(001)", "contact": "Ti5Ge3"}, "name": "Ti₅Ge₃ on AlGaSb₂(001)", "semiconductor": "AlGaSb2", "semiconductor_face": "(001)", "contact": "Ti5Ge3", "contact_structure": "Mn₅Si₃ type", "contact_space_group": "P6_3/mcm", "spin": "none, so any magnetic order is left out", "terminating_element": null, "segregated_element": null, "method": "Periodic cells of alternating semiconductor and contact, each with two interfaces and its own orientation of the contact, which takes the strain. The learned potential PET-MAD chose each cell's endings and arrangement. Our DFT code then relaxed all but the semiconductor's middle in r²SCAN (PAW, 480 eV). A barrier joins r²SCAN's Fermi level to the bulk's HSE06 band edges through the electrostatic potential in that middle, with spin–orbit coupling in the valence edge. It and the interface energy are means of the cell's two interfaces. The interface energy is against the bulk semiconductor and the strained contact, whose strain energy is the learned potential's, at the chemical potentials given, which are in the middle of any range that is left free, and against the pure element for any added atoms. That with no reservoir has each cell at the potentials that favour it least, of those that the two crystals allow with the difference between the two mixed elements held as given. A relaxation has settled once its forces are under 0.12 eV/Å and the next step promises under 0.03 eV, or once they are under 0.35 eV/Å and two steps have gained under 0.03 eV.", "check_against_measurements": {"summary": "The calculated electron barriers were compared with 84 published values, for cleanly laid metals and a few silicides on 16 semiconductors, and their difference between two semiconductors under one contact was 0.42 eV off (root mean square), or 0.38 eV without two partly finished cases. Diamond, SiC, GaN and ZnO were then set aside, as their barriers had been 0.6 to 1.2 eV off in separate checks of changing the contact, and on the other eleven it was 0.30 eV off, against 0.58 eV for predicting none, with barriers that were 0.16 eV too low on average, and nearly 0.4 eV on ZnS, ZnTe and CdTe. The difference between two contacts on one III–V crystal was worse than predicting none, and so was that between two nitrides or other such compounds on Si or Ge. On Ge, counting a later comparison, six of the seven contacts that were calculated under 0.35 eV measure 0.49 to 0.60. The ordered alloys, InAs, GaSb, AlSb, AlP, BP, BAs, BeTe, CdSe, the polar faces of CdS, compound contacts on any of these but Si and Ge, hole barriers, interface energies and the effect of changing the face are unchecked.", "properties": {"electron barrier": {"bar": "missed, with an error in a change of 0.42 eV, against a bar of 0.40 and 1.50 for predicting no change, once two partly finished cases are counted", "least_change_taken_as_resolved": "0.45 eV"}}, "failed": {"a barrier's change between two contacts on one III–V crystal": "an error in a change of 0.22 eV, against a bar of 0.40 and 0.17 for predicting no change", "a barrier's change between two nitrides or other such compounds on Si or Ge": "an error in a change of 0.36 eV, against a bar of 0.40 and 0.26 for predicting no change"}}, "notes": ["every interface is clean and at 0 K; the search lets the outer 3 to 4 Å of each crystal mix, which for a reactive metal can take up most or all of the contact, as that may be only 11 Å thick", "the search is short and can miss the lowest arrangement, and the barriers have no image lowering or band bending", "the k-mesh is shifted to leave out the zone's centre, so states at a band's very edge aren't sampled; a negative barrier means that the Fermi level lies in the band, and its size is rough", "VASP supplied the band edges' small steps from the k-mesh to the true extrema, and the spin–orbit shift", "the two mixed elements' chemical potentials differ as the energies of formation of AlSb and GaSb do, or as nearly as the contact allows", "AlGaSb₂ is an ordered crystal, which stands for the alloy with equal parts", "a parent compound's calculated gap is 0.2 to 0.4 eV too narrow, so this crystal's is probably narrower than the real alloy's"], "caution": "Some of these results are doubtful; see the notes after them.", "electron_barrier_eV": 0.44, "hole_barrier_eV": 0.41, "hse06_band_gap_eV": 0.85, "interface_energy_J_per_m2": 0.95, "interface_energy_with_no_reservoir_J_per_m2": 1.54, "values_are": "means over the cells", "cells_without_a_result": 0, "barrier_standard_error_eV": 0.14, "barrier_standard_error_is": "from these cells' scatter", "chemical_potentials_against_the_elements_eV": {"Al": -0.3, "Ga": -0.23, "Sb": -0.23, "Ti": -0.61, "Ge": -1.01}, "cells": [{"contact_face": "(10-10)", "contact_strains_percent": [2.1, -5.1], "area_angstrom2": 114.0, "formula": "Al24Ga29Ge35Sb54Ti71", "electron_barrier_eV": 0.58, "hole_barrier_eV": 0.26, "interface_energy_J_per_m2": 0.98, "rough_electron_barriers_at_the_semiconductors_upper_and_lower_faces_from_the_field_in_its_middle_eV": [0.76, 0.41], "k_mesh": [4, 2, 1], "largest_force_eV_per_angstrom": 0.054, "relaxation_settled": true, "thickest_mixed_layer_angstrom": 0.8, "contact_atoms": 106, "contact_atoms_over_3.6_angstrom_from_the_semiconductors": 71, "structure_from_the_learned_potential": {"lattice_angstrom": [[8.716, 0.0, 0.0], [0.0, 13.075, 0.0], [4.017, 0.136, 41.615]], "species": ["Ti", "Ti", "Ti", "Ti", "Ti", "Ti", "Ge", "Ge", "Ge", "Ge", "Ge", "Ge", "Ge", "Ge", "Ge", "Ge", "Ge", "Ga", "Ti", "Ti", "Ti", "Ti", "Ti", "Ti", "Ti", "Ti", "Ti", "Ti", "Ti", "Ti", "Ga", "Ga", "Ga", "Ga", "Sb", "Sb", "Sb", "Sb", "Sb", "Sb", "Al", "Al", "Al", "Al", "Al", "Al", "Sb", "Sb", "Sb", "Sb", "Sb", "Sb", "Ga", "Ga", "Ga", "Ga", "Ga", "Ga", "Sb", "Sb", "Sb", "Sb", "Sb", "Sb", "Al", "Al", "Al", "Al", "Al", "Al", "Sb", "Sb", "Sb", "Sb", "Sb", "Sb", "Ga", "Ga", "Ga", "Ga", "Ga", "Ga", "Sb", "Sb", "Sb", "Sb", "Sb", "Sb", "Al", "Al", "Al", "Al", "Al", "Al", "Sb", "Sb", "Sb", "Sb", "Sb", "Sb", "Ga", "Ga", "Ga", "Ga", "Ga", "Ga", "Sb", "Sb", "Sb", "Sb", "Sb", "Sb", "Al", "Al", "Al", "Al", "Al", "Al", "Sb", "Sb", "Sb", "Sb", "Sb", "Sb", "Ga", "Ga", "Ga", "Ga", "Ga", "Ga", "Sb", "Sb", "Sb", "Sb", "Sb", "Sb", "Ti", "Ti", "Ti", "Ti", "Ti", "Ti", "Ti", "Ti", "Ti", "Ti", "Ti", "Ge", "Ge", "Ge", "Ge", "Ti", "Ti", "Ti", "Ge", "Ti", "Ge", "Ti", "Ti", "Ti", "Ti", "Ti", "Ti", "Ti", "Ti", "Ti", "Ti", "Ti", "Ti", "Ti", "Ti", "Ge", "Ge", "Ge", "Ge", "Ge", "Ge", "Ge", "Ge", "Ge", "Ge", "Ge", "Ge", "Ti", "Ti", "Ti", "Ti", "Ti", "Ti", "Ti", "Ti", "Ti", "Ti", "Ti", "Ti", "Ti", "Ti", "Ti", "Ge", "Ge", "Ge", "Ti", "Ti", "Ti", "Ge", "Ge", "Ge", "Ti", "Ti", "Ti", "Ti", "Ti", "Ti"], "cartesian_positions_angstrom": [[5.052, 2.099, -17.47], [7.967, 10.777, -17.44], [2.144, 6.423, -17.412], [3.586, 4.271, -17.421], [6.504, 12.976, -17.38], [0.731, 8.625, -17.346], [1.013, 4.022, -17.106], [3.95, 12.776, -17.126], [3.287, 8.808, -17.089], [0.349, 0.089, -17.078], [6.907, 8.344, -16.985], [6.1, 4.515, -16.97], [3.167, 2.32, -15.662], [6.839, 1.891, -15.525], [6.179, 10.998, -15.504], [4.014, 6.192, -15.494], [0.29, 6.657, -15.471], [1.092, 10.621, -15.472], [3.652, 10.797, -15.396], [0.649, 2.057, -15.278], [2.18, 13.003, -15.167], [7.911, 4.262, -15.136], [5.108, 8.602, -15.116], [6.507, 6.436, -14.951], [2.062, 4.715, -14.844], [2.242, 8.107, -14.787], [5.007, 0.339, -14.782], [7.963, 12.61, -14.726], [8.004, 9.042, -14.649], [4.971, 3.77, -14.606], [3.52, 1.684, -13.1], [3.759, 9.485, -13.026], [0.496, 3.472, -12.992], [3.57, 12.04, -12.938], [0.884, 0.679, -12.684], [6.705, 4.372, -12.418], [6.272, 8.579, -12.42], [6.32, 12.975, -12.31], [2.857, 4.543, -12.195], [1.348, 8.712, -12.181], [2.311, 10.974, -10.954], [2.21, 2.288, -10.813], [6.534, 2.142, -10.809], [6.507, 6.49, -10.774], [6.526, 10.797, -10.79], [2.13, 6.656, -10.68], [0.065, 10.97, -9.332], [0.007, 2.218, -9.236], [4.372, 2.127, -9.224], [4.354, 10.814, -9.219], [8.662, 6.509, -9.191], [4.35, 6.565, -9.197], [-0.004, 0.012, -7.71], [8.704, 4.348, -7.659], [8.727, 8.778, -7.742], [4.364, -0.06, -7.694], [4.348, 4.333, -7.708], [4.367, 8.707, -7.64], [6.537, 13.075, -6.152], [6.537, 4.358, -6.152], [6.537, 8.716, -6.152], [2.179, 0.0, -6.152], [2.179, 4.358, -6.152], [2.179, 8.716, -6.152], [6.537, 10.896, -4.608], [6.537, 2.179, -4.608], [6.537, 6.537, -4.608], [2.179, 10.896, -4.608], [2.179, 2.179, -4.608], [2.179, 6.537, -4.608], [0.0, 10.896, -3.064], [8.716, 2.179, -3.064], [8.716, 6.537, -3.064], [4.358, 10.896, -3.064], [4.358, 2.179, -3.064], [4.358, 6.537, -3.064], [0.0, 0.0, -1.532], [8.716, 4.358, -1.532], [8.716, 8.716, -1.532], [4.358, 0.0, -1.532], [4.358, 4.358, -1.532], [4.358, 8.716, -1.532], [6.537, 13.075, 0.0], [6.537, 4.358, 0.0], [6.537, 8.716, 0.0], [2.179, 0.0, 0.0], [2.179, 4.358, 0.0], [2.179, 8.716, 0.0], [6.537, 10.896, 1.544], [6.537, 2.179, 1.544], [6.537, 6.537, 1.544], [2.179, 10.896, 1.544], [2.179, 2.179, 1.544], [2.179, 6.537, 1.544], [0.0, 10.896, 3.088], [8.716, 2.179, 3.088], [8.716, 6.537, 3.088], [4.358, 10.896, 3.088], [4.358, 2.179, 3.088], [4.358, 6.537, 3.088], [0.0, 0.0, 4.62], [8.716, 4.358, 4.62], [8.716, 8.716, 4.62], [4.358, 0.0, 4.62], [4.358, 4.358, 4.62], [4.358, 8.716, 4.62], [6.537, 13.075, 6.152], [6.537, 4.358, 6.152], [6.537, 8.716, 6.152], [2.179, 0.0, 6.152], [2.179, 4.358, 6.152], [2.179, 8.716, 6.152], [6.393, 10.901, 7.646], [6.606, 2.215, 7.727], [6.696, 6.504, 7.652], [2.07, 10.885, 7.779], [2.159, 2.146, 7.728], [2.19, 6.57, 7.661], [4.453, 6.398, 9.024], [4.391, 2.184, 9.223], [4.305, 10.867, 9.287], [0.09, 6.63, 9.292], [8.468, 10.921, 9.27], [0.028, 2.178, 9.353], [5.205, 8.492, 10.468], [4.044, 4.392, 10.74], [5.018, 0.052, 10.749], [1.072, 4.453, 10.792], [7.82, 8.751, 10.806], [7.825, 13.05, 10.846], [7.22, 2.595, 12.478], [1.722, 11.02, 12.488], [2.056, 1.993, 12.502], [3.808, 7.146, 12.622], [5.195, 10.742, 12.648], [8.185, 6.168, 12.677], [4.632, 2.321, 12.908], [7.842, 10.859, 13.011], [6.278, 0.09, 13.054], [2.916, 4.579, 13.078], [0.737, 8.555, 13.167], [6.355, 8.268, 13.213], [5.834, 5.018, 13.397], [3.4, 12.746, 13.546], [0.336, 0.381, 13.596], [0.3, 3.82, 13.956], [3.403, 9.444, 14.164], [7.749, 9.342, 15.21], [4.55, 3.779, 15.209], [4.829, 0.78, 15.242], [7.563, 12.411, 15.275], [7.046, 2.251, 15.323], [1.24, 10.938, 15.346], [2.364, 2.193, 15.344], [1.925, 5.109, 15.403], [4.151, 6.614, 15.396], [1.699, 8.052, 15.449], [8.188, 6.551, 15.422], [5.361, 10.962, 15.419], [0.378, 3.921, 17.041], [3.283, 12.616, 16.928], [6.155, 8.288, 16.958], [0.355, 0.529, 16.975], [3.247, 9.229, 17.091], [6.156, 4.868, 16.933], [6.167, 0.037, 17.445], [0.323, 8.755, 17.546], [3.278, 4.387, 17.525], [4.725, 2.236, 17.48], [7.611, 10.914, 17.489], [1.801, 6.569, 17.62], [7.247, 2.443, 17.912], [1.43, 11.17, 17.926], [4.352, 6.791, 17.956], [2.199, 1.976, 17.924], [5.093, 10.713, 17.968], [7.965, 6.345, 17.96], [1.447, 4.608, 19.426], [4.339, 0.261, 19.336], [7.22, 8.989, 19.382], [7.986, 12.876, 19.342], [2.16, 8.528, 19.441], [5.1, 4.16, 19.368], [7.624, 4.393, 19.768], [1.807, 0.034, 19.762], [4.699, 8.744, 19.786], [0.354, 2.206, 19.794], [3.256, 10.934, 19.819], [6.158, 6.573, 19.844], [6.174, 1.724, 20.284], [0.35, 10.46, 20.308], [3.271, 6.086, 20.342], [3.268, 2.686, 20.308], [6.161, 11.427, 20.328], [0.334, 7.053, 20.337], [1.217, 4.392, 22.029], [4.127, 0.023, 21.944], [7.032, 8.727, 21.967], [1.705, 1.524, 21.972], [4.612, 10.232, 21.99], [7.516, 5.895, 21.998], [8.199, 0.054, 21.925], [2.39, 8.752, 22.031], [5.291, 4.41, 21.959], [7.71, 2.9, 21.961], [1.905, 11.618, 21.985], [4.798, 7.254, 22.02], [3.251, 6.082, 23.677], [6.132, 1.743, 23.568], [0.392, 10.443, 23.634], [3.212, 2.694, 23.628], [6.19, 11.386, 23.59], [0.365, 7.039, 23.657]]}, "structure_relaxed_in_r2scan": {"lattice_angstrom": [[8.716, 0.0, 0.0], [0.0, 13.075, 0.0], [3.984, 0.129, 41.612]], "species": ["Ti", "Ti", "Ti", "Ti", "Ti", "Ti", "Ge", "Ge", "Ge", "Ge", "Ge", "Ge", "Ge", "Ge", "Ge", "Ge", "Ge", "Ga", "Ti", "Ti", "Ti", "Ti", "Ti", "Ti", "Ti", "Ti", "Ti", "Ti", "Ti", "Ti", "Ga", "Ga", "Ga", "Ga", "Sb", "Sb", "Sb", "Sb", "Sb", "Sb", "Al", "Al", "Al", "Al", "Al", "Al", "Sb", "Sb", "Sb", "Sb", "Sb", "Sb", "Ga", "Ga", "Ga", "Ga", "Ga", "Ga", "Sb", "Sb", "Sb", "Sb", "Sb", "Sb", "Al", "Al", "Al", "Al", "Al", "Al", "Sb", "Sb", "Sb", "Sb", "Sb", "Sb", "Ga", "Ga", "Ga", "Ga", "Ga", "Ga", "Sb", "Sb", "Sb", "Sb", "Sb", "Sb", "Al", "Al", "Al", "Al", "Al", "Al", "Sb", "Sb", "Sb", "Sb", "Sb", "Sb", "Ga", "Ga", "Ga", "Ga", "Ga", "Ga", "Sb", "Sb", "Sb", "Sb", "Sb", "Sb", "Al", "Al", "Al", "Al", "Al", "Al", "Sb", "Sb", "Sb", "Sb", "Sb", "Sb", "Ga", "Ga", "Ga", "Ga", "Ga", "Ga", "Sb", "Sb", "Sb", "Sb", "Sb", "Sb", "Ti", "Ti", "Ti", "Ti", "Ti", "Ti", "Ti", "Ti", "Ti", "Ti", "Ti", "Ge", "Ge", "Ge", "Ge", "Ti", "Ti", "Ti", "Ge", "Ti", "Ge", "Ti", "Ti", "Ti", "Ti", "Ti", "Ti", "Ti", "Ti", "Ti", "Ti", "Ti", "Ti", "Ti", "Ti", "Ge", "Ge", "Ge", "Ge", "Ge", "Ge", "Ge", "Ge", "Ge", "Ge", "Ge", "Ge", "Ti", "Ti", "Ti", "Ti", "Ti", "Ti", "Ti", "Ti", "Ti", "Ti", "Ti", "Ti", "Ti", "Ti", "Ti", "Ge", "Ge", "Ge", "Ti", "Ti", "Ti", "Ge", "Ge", "Ge", "Ti", "Ti", "Ti", "Ti", "Ti", "Ti"], "cartesian_positions_angstrom": [[5.073, 2.099, -17.476], [7.986, 10.777, -17.452], [2.163, 6.434, -17.441], [3.604, 4.277, -17.443], [6.529, 12.972, -17.398], [0.745, 8.63, -17.374], [1.046, 4.018, -17.122], [3.982, 12.782, -17.139], [3.291, 8.836, -17.113], [0.367, 0.085, -17.078], [6.932, 8.352, -17.009], [6.119, 4.522, -17.001], [3.183, 2.322, -15.699], [6.874, 1.908, -15.549], [6.21, 11.003, -15.499], [4.035, 6.191, -15.518], [0.314, 6.656, -15.508], [1.106, 10.621, -15.486], [3.674, 10.811, -15.396], [0.692, 2.07, -15.277], [2.215, 13.004, -15.174], [7.935, 4.276, -15.166], [5.12, 8.607, -15.163], [6.523, 6.441, -14.969], [2.083, 4.698, -14.853], [2.27, 8.118, -14.824], [5.029, 0.372, -14.801], [7.989, 12.63, -14.724], [8.046, 8.993, -14.667], [4.989, 3.798, -14.662], [3.482, 1.748, -13.206], [3.793, 9.474, -13.061], [0.489, 3.513, -13.004], [3.592, 12.031, -12.946], [0.934, 0.716, -12.672], [6.667, 4.357, -12.444], [6.323, 8.585, -12.441], [6.293, 12.917, -12.334], [2.824, 4.57, -12.181], [1.353, 8.718, -12.244], [2.339, 10.97, -10.96], [2.102, 2.356, -10.763], [6.491, 2.101, -10.838], [6.509, 6.484, -10.781], [6.564, 10.776, -10.766], [2.11, 6.696, -10.684], [0.111, 10.959, -9.32], [-0.068, 2.212, -9.194], [4.325, 2.125, -9.255], [4.381, 10.82, -9.202], [8.656, 6.515, -9.179], [4.34, 6.57, -9.205], [-0.008, 0.001, -7.693], [8.696, 4.355, -7.644], [8.726, 8.776, -7.722], [4.365, -0.051, -7.691], [4.345, 4.338, -7.711], [4.372, 8.707, -7.636], [6.537, 13.075, -6.152], [6.537, 4.358, -6.152], [6.537, 8.716, -6.152], [2.179, 0.0, -6.152], [2.179, 4.358, -6.152], [2.179, 8.716, -6.152], [6.537, 10.896, -4.608], [6.537, 2.179, -4.608], [6.537, 6.537, -4.608], [2.179, 10.896, -4.608], [2.179, 2.179, -4.608], [2.179, 6.537, -4.608], [0.0, 10.896, -3.064], [8.716, 2.179, -3.064], [8.716, 6.537, -3.064], [4.358, 10.896, -3.064], [4.358, 2.179, -3.064], [4.358, 6.537, -3.064], [0.0, 0.0, -1.532], [8.716, 4.358, -1.532], [8.716, 8.716, -1.532], [4.358, 0.0, -1.532], [4.358, 4.358, -1.532], [4.358, 8.716, -1.532], [6.537, 13.075, 0.0], [6.537, 4.358, 0.0], [6.537, 8.716, 0.0], [2.179, 0.0, 0.0], [2.179, 4.358, 0.0], [2.179, 8.716, 0.0], [6.537, 10.896, 1.544], [6.537, 2.179, 1.544], [6.537, 6.537, 1.544], [2.179, 10.896, 1.544], [2.179, 2.179, 1.544], [2.179, 6.537, 1.544], [0.0, 10.896, 3.088], [8.716, 2.179, 3.088], [8.716, 6.537, 3.088], [4.358, 10.896, 3.088], [4.358, 2.179, 3.088], [4.358, 6.537, 3.088], [0.0, 0.0, 4.62], [8.716, 4.358, 4.62], [8.716, 8.716, 4.62], [4.358, 0.0, 4.62], [4.358, 4.358, 4.62], [4.358, 8.716, 4.62], [6.537, 13.075, 6.152], [6.537, 4.358, 6.152], [6.537, 8.716, 6.152], [2.179, 0.0, 6.152], [2.179, 4.358, 6.152], [2.179, 8.716, 6.152], [6.402, 10.9, 7.66], [6.625, 2.218, 7.724], [6.724, 6.503, 7.669], [2.078, 10.884, 7.783], [2.148, 2.146, 7.716], [2.216, 6.564, 7.683], [4.489, 6.395, 9.068], [4.388, 2.203, 9.197], [4.308, 10.887, 9.312], [0.12, 6.614, 9.354], [8.48, 10.911, 9.296], [0.043, 2.172, 9.369], [5.222, 8.518, 10.489], [4.091, 4.368, 10.78], [4.981, 0.11, 10.762], [1.113, 4.422, 10.862], [7.812, 8.776, 10.875], [7.815, 13.036, 10.855], [7.262, 2.63, 12.462], [1.706, 11.007, 12.479], [2.077, 1.993, 12.506], [3.761, 7.187, 12.645], [5.175, 10.78, 12.652], [8.107, 6.23, 12.675], [4.665, 2.36, 12.945], [7.816, 10.849, 13.022], [6.283, 0.135, 13.046], [2.9, 4.585, 13.087], [0.859, 8.489, 13.124], [6.269, 8.299, 13.248], [5.814, 5.081, 13.444], [3.359, 12.752, 13.558], [0.365, 0.34, 13.555], [0.303, 3.838, 13.973], [3.391, 9.511, 14.223], [7.74, 9.327, 15.203], [4.553, 3.792, 15.236], [4.824, 0.786, 15.234], [7.556, 12.447, 15.262], [7.016, 2.279, 15.305], [1.199, 10.941, 15.334], [2.38, 2.211, 15.332], [1.906, 5.144, 15.4], [4.134, 6.629, 15.398], [1.684, 8.057, 15.455], [8.159, 6.573, 15.418], [5.384, 10.975, 15.411], [0.369, 3.924, 17.044], [3.272, 12.613, 16.917], [6.143, 8.278, 16.95], [0.35, 0.533, 16.971], [3.24, 9.226, 17.104], [6.15, 4.885, 16.958], [6.159, 0.043, 17.436], [0.308, 8.759, 17.548], [3.259, 4.394, 17.519], [4.714, 2.241, 17.48], [7.603, 10.923, 17.471], [1.791, 6.578, 17.615], [7.242, 2.445, 17.888], [1.426, 11.168, 17.905], [4.344, 6.792, 17.949], [2.186, 1.982, 17.902], [5.082, 10.714, 17.942], [7.96, 6.348, 17.95], [1.433, 4.61, 19.424], [4.33, 0.264, 19.337], [7.201, 8.999, 19.38], [7.978, 12.879, 19.339], [2.147, 8.535, 19.442], [5.086, 4.166, 19.374], [7.609, 4.391, 19.757], [1.797, 0.036, 19.741], [4.686, 8.75, 19.774], [0.347, 2.204, 19.781], [3.249, 10.939, 19.804], [6.151, 6.576, 19.833], [6.172, 1.724, 20.247], [0.341, 10.456, 20.283], [3.261, 6.088, 20.31], [3.252, 2.688, 20.277], [6.143, 11.439, 20.297], [0.318, 7.065, 20.312], [1.184, 4.392, 22.013], [4.101, 0.023, 21.945], [7.01, 8.737, 21.957], [1.709, 1.527, 21.957], [4.617, 10.247, 21.975], [7.524, 5.9, 21.983], [8.207, 0.042, 21.919], [2.401, 8.753, 22.017], [5.301, 4.4, 21.953], [7.693, 2.884, 21.946], [1.884, 11.614, 21.968], [4.772, 7.253, 22.0], [3.246, 6.067, 23.672], [6.12, 1.712, 23.555], [0.388, 10.428, 23.628], [3.204, 2.702, 23.619], [6.167, 11.407, 23.604], [0.344, 7.062, 23.662]]}}, {"contact_face": "(11-21)", "contact_strains_percent": [-4.0, -5.7], "area_angstrom2": 76.0, "formula": "Al16Ga16Ge24Sb36Ti48", "electron_barrier_eV": 0.3, "hole_barrier_eV": 0.55, "interface_energy_J_per_m2": 0.93, "rough_electron_barriers_at_the_semiconductors_upper_and_lower_faces_from_the_field_in_its_middle_eV": [0.52, 0.07], "k_mesh": [4, 4, 1], "largest_force_eV_per_angstrom": 0.087, "relaxation_settled": true, "thickest_mixed_layer_angstrom": 0.0, "contact_atoms": 72, "contact_atoms_over_3.6_angstrom_from_the_semiconductors": 48, "structure_from_the_learned_potential": {"lattice_angstrom": [[8.716, 0.0, 0.0], [0.0, 8.716, 0.0], [0.757, 0.981, 40.37]], "species": ["Ti", "Ge", "Ge", "Ge", "Ti", "Ti", "Ge", "Ge", "Ge", "Ti", "Ti", "Ti", "Ti", "Ti", "Ti", "Ti", "Ti", "Sb", "Sb", "Sb", "Al", "Sb", "Al", "Al", "Al", "Sb", "Sb", "Sb", "Sb", "Ga", "Ga", "Ga", "Ga", "Sb", "Sb", "Sb", "Sb", "Al", "Al", "Al", "Al", "Sb", "Sb", "Sb", "Sb", "Ga", "Ga", "Ga", "Ga", "Sb", "Sb", "Sb", "Sb", "Al", "Al", "Al", "Al", "Sb", "Sb", "Sb", "Sb", "Ga", "Ga", "Ga", "Ga", "Sb", "Sb", "Sb", "Sb", "Al", "Al", "Al", "Al", "Sb", "Sb", "Sb", "Sb", "Ga", "Ga", "Ga", "Ga", "Sb", "Sb", "Sb", "Sb", "Ti", "Ti", "Ti", "Ti", "Ti", "Ti", "Ti", "Ge", "Ge", "Ti", "Ti", "Ge", "Ti", "Ge", "Ge", "Ge", "Ti", "Ti", "Ti", "Ti", "Ti", "Ti", "Ti", "Ti", "Ge", "Ge", "Ge", "Ti", "Ti", "Ge", "Ge", "Ge", "Ti", "Ti", "Ti", "Ti", "Ti", "Ti", "Ti", "Ti", "Ge", "Ge", "Ge", "Ti", "Ti", "Ge", "Ge", "Ge", "Ti", "Ti", "Ti", "Ti", "Ti", "Ti", "Ti"], "cartesian_positions_angstrom": [[6.665, 0.27, -16.369], [5.082, 2.178, -15.966], [8.55, 7.392, -15.876], [4.828, 7.181, -15.552], [5.265, 4.664, -15.37], [2.306, 7.576, -15.305], [2.65, 5.012, -15.29], [2.421, 1.386, -15.011], [7.792, 4.781, -14.964], [0.892, 3.213, -14.404], [6.81, 2.324, -14.095], [0.04, 0.397, -14.002], [4.623, 0.394, -13.942], [6.72, 6.937, -13.921], [3.819, 3.2, -13.825], [0.888, 6.121, -13.611], [3.841, 6.168, -13.233], [5.941, 4.394, -12.454], [2.253, 8.429, -12.408], [6.655, 0.188, -11.967], [8.482, 2.446, -11.924], [2.047, 3.887, -11.793], [4.338, 1.847, -11.632], [6.605, 6.488, -10.86], [2.156, 6.318, -10.695], [4.408, 6.534, -9.28], [8.702, 6.519, -9.211], [8.023, 2.246, -9.227], [5.023, 2.185, -9.081], [-0.042, 0.049, -7.743], [-0.03, 4.342, -7.691], [4.387, -0.012, -7.692], [4.384, 4.388, -7.696], [6.537, 8.716, -6.152], [6.537, 4.358, -6.152], [2.179, 0.0, -6.152], [2.179, 4.358, -6.152], [6.537, 6.537, -4.608], [6.537, 2.179, -4.608], [2.179, 6.537, -4.608], [2.179, 2.179, -4.608], [8.716, 6.537, -3.064], [0.0, 2.179, -3.064], [4.358, 6.537, -3.064], [4.358, 2.179, -3.064], [0.0, 0.0, -1.532], [0.0, 4.358, -1.532], [4.358, 0.0, -1.532], [4.358, 4.358, -1.532], [6.537, 8.716, 0.0], [6.537, 4.358, 0.0], [2.179, 0.0, 0.0], [2.179, 4.358, 0.0], [6.537, 6.537, 1.544], [6.537, 2.179, 1.544], [2.179, 6.537, 1.544], [2.179, 2.179, 1.544], [8.716, 6.537, 3.088], [0.0, 2.179, 3.088], [4.358, 6.537, 3.088], [4.358, 2.179, 3.088], [0.0, 0.0, 4.62], [0.0, 4.358, 4.62], [4.358, 0.0, 4.62], [4.358, 4.358, 4.62], [6.537, 8.716, 6.152], [6.537, 4.358, 6.152], [2.179, 0.0, 6.152], [2.179, 4.358, 6.152], [6.397, 6.527, 7.694], [6.629, 2.184, 7.711], [2.103, 6.548, 7.696], [2.243, 2.162, 7.682], [0.121, 2.63, 9.135], [8.589, 6.696, 9.192], [4.231, 6.483, 9.307], [4.436, 1.995, 9.275], [0.102, 0.35, 10.395], [4.003, 4.187, 10.724], [4.688, 8.589, 10.991], [8.581, 5.956, 11.691], [1.533, 3.808, 11.909], [2.124, 8.446, 12.335], [7.262, 1.303, 12.369], [6.019, 4.927, 12.41], [4.203, 6.855, 13.194], [4.587, 0.995, 13.525], [7.145, 7.295, 13.541], [3.526, 3.952, 13.84], [1.329, 6.026, 13.87], [8.004, 3.804, 13.942], [1.258, 1.863, 13.972], [5.589, 2.925, 14.994], [0.356, 8.16, 15.016], [7.302, 1.148, 15.056], [2.868, 8.362, 15.272], [5.416, 8.014, 15.278], [5.78, 5.458, 15.284], [3.242, 5.82, 15.485], [3.036, 2.118, 15.802], [8.241, 5.585, 15.826], [1.395, 3.964, 16.293], [7.214, 3.252, 16.986], [0.691, 1.076, 16.988], [4.353, 4.015, 17.009], [1.438, 6.92, 17.008], [7.251, 7.721, 17.072], [5.141, 1.114, 17.076], [4.379, 6.95, 17.627], [6.228, 5.402, 18.097], [2.829, 0.083, 18.097], [2.554, 5.127, 18.487], [2.914, 2.582, 18.568], [0.009, 5.487, 18.569], [0.378, 2.95, 18.691], [0.139, 7.979, 19.077], [5.405, 2.713, 19.073], [7.276, 1.133, 19.524], [4.398, 0.339, 20.141], [6.484, 6.971, 20.137], [7.275, 4.121, 20.167], [1.547, 1.13, 20.174], [4.425, 4.92, 20.211], [2.346, 6.998, 20.218], [1.543, 4.115, 20.839], [3.408, 2.547, 21.268], [8.693, 5.985, 21.265], [8.445, 2.305, 21.645], [0.083, 8.477, 21.77], [5.902, 2.65, 21.742], [6.25, 0.102, 21.873], [6.012, 5.144, 22.26], [2.571, 8.585, 22.278], [4.427, 6.998, 22.696], [1.592, 6.213, 23.279], [3.635, 4.156, 23.292], [4.436, 1.268, 23.344], [7.427, 7.006, 23.353], [1.562, 2.072, 23.398], [8.233, 4.166, 23.388]]}, "structure_relaxed_in_r2scan": {"lattice_angstrom": [[8.716, 0.0, 0.0], [0.0, 8.716, 0.0], [0.773, 1.009, 40.36]], "species": ["Ti", "Ge", "Ge", "Ge", "Ti", "Ti", "Ge", "Ge", "Ge", "Ti", "Ti", "Ti", "Ti", "Ti", "Ti", "Ti", "Ti", "Sb", "Sb", "Sb", "Al", "Sb", "Al", "Al", "Al", "Sb", "Sb", "Sb", "Sb", "Ga", "Ga", "Ga", "Ga", "Sb", "Sb", "Sb", "Sb", "Al", "Al", "Al", "Al", "Sb", "Sb", "Sb", "Sb", "Ga", "Ga", "Ga", "Ga", "Sb", "Sb", "Sb", "Sb", "Al", "Al", "Al", "Al", "Sb", "Sb", "Sb", "Sb", "Ga", "Ga", "Ga", "Ga", "Sb", "Sb", "Sb", "Sb", "Al", "Al", "Al", "Al", "Sb", "Sb", "Sb", "Sb", "Ga", "Ga", "Ga", "Ga", "Sb", "Sb", "Sb", "Sb", "Ti", "Ti", "Ti", "Ti", "Ti", "Ti", "Ti", "Ge", "Ge", "Ti", "Ti", "Ge", "Ti", "Ge", "Ge", "Ge", "Ti", "Ti", "Ti", "Ti", "Ti", "Ti", "Ti", "Ti", "Ge", "Ge", "Ge", "Ti", "Ti", "Ge", "Ge", "Ge", "Ti", "Ti", "Ti", "Ti", "Ti", "Ti", "Ti", "Ti", "Ge", "Ge", "Ge", "Ti", "Ti", "Ge", "Ge", "Ge", "Ti", "Ti", "Ti", "Ti", "Ti", "Ti", "Ti"], "cartesian_positions_angstrom": [[6.647, 0.249, -16.363], [5.084, 2.168, -15.954], [8.55, 7.389, -15.896], [4.808, 7.165, -15.574], [5.238, 4.648, -15.376], [2.286, 7.561, -15.296], [2.638, 5.002, -15.319], [2.399, 1.382, -15.019], [7.775, 4.749, -14.992], [0.907, 3.246, -14.381], [6.78, 2.335, -14.064], [0.012, 0.405, -14.031], [4.634, 0.36, -13.952], [6.722, 6.951, -13.983], [3.773, 3.192, -13.845], [0.851, 6.088, -13.629], [3.803, 6.182, -13.246], [5.921, 4.464, -12.501], [2.227, 8.453, -12.42], [6.704, 0.151, -11.951], [8.495, 2.421, -11.946], [2.072, 3.899, -11.759], [4.478, 1.854, -11.686], [6.583, 6.486, -10.833], [2.135, 6.348, -10.702], [4.39, 6.536, -9.265], [8.689, 6.516, -9.192], [8.034, 2.242, -9.23], [5.056, 2.19, -9.105], [-0.039, 0.043, -7.732], [-0.028, 4.335, -7.68], [4.393, -0.012, -7.694], [4.386, 4.386, -7.696], [6.537, 8.716, -6.152], [6.537, 4.358, -6.152], [2.179, 0.0, -6.152], [2.179, 4.358, -6.152], [6.537, 6.537, -4.608], [6.537, 2.179, -4.608], [2.179, 6.537, -4.608], [2.179, 2.179, -4.608], [8.716, 6.537, -3.064], [0.0, 2.179, -3.064], [4.358, 6.537, -3.064], [4.358, 2.179, -3.064], [0.0, 0.0, -1.532], [0.0, 4.358, -1.532], [4.358, 0.0, -1.532], [4.358, 4.358, -1.532], [6.537, 8.716, 0.0], [6.537, 4.358, 0.0], [2.179, 0.0, 0.0], [2.179, 4.358, 0.0], [6.537, 6.537, 1.544], [6.537, 2.179, 1.544], [2.179, 6.537, 1.544], [2.179, 2.179, 1.544], [8.716, 6.537, 3.088], [0.0, 2.179, 3.088], [4.358, 6.537, 3.088], [4.358, 2.179, 3.088], [0.0, 0.0, 4.62], [0.0, 4.358, 4.62], [4.358, 0.0, 4.62], [4.358, 4.358, 4.62], [6.537, 8.716, 6.152], [6.537, 4.358, 6.152], [2.179, 0.0, 6.152], [2.179, 4.358, 6.152], [6.414, 6.532, 7.713], [6.625, 2.166, 7.712], [2.126, 6.548, 7.709], [2.217, 2.165, 7.682], [0.091, 2.691, 9.117], [8.617, 6.712, 9.212], [4.249, 6.472, 9.336], [4.416, 1.99, 9.283], [0.114, 0.406, 10.392], [4.003, 4.171, 10.764], [4.649, 8.591, 11.009], [8.596, 5.98, 11.72], [1.543, 3.804, 11.95], [2.087, 8.47, 12.392], [7.261, 1.318, 12.398], [5.998, 4.949, 12.44], [4.194, 6.858, 13.224], [4.602, 0.987, 13.52], [7.136, 7.308, 13.57], [3.508, 3.951, 13.883], [1.348, 5.996, 13.876], [8.014, 3.792, 13.928], [1.223, 1.905, 14.013], [5.593, 2.915, 15.006], [0.345, 8.152, 15.028], [7.278, 1.118, 15.122], [2.864, 8.372, 15.281], [5.407, 8.004, 15.306], [5.778, 5.456, 15.293], [3.245, 5.826, 15.516], [3.032, 2.124, 15.819], [8.247, 5.586, 15.807], [1.415, 3.988, 16.326], [7.245, 3.278, 16.972], [0.712, 1.094, 16.992], [4.356, 4.021, 17.006], [1.444, 6.918, 17.007], [7.242, 7.7, 17.083], [5.13, 1.11, 17.079], [4.378, 6.95, 17.633], [6.232, 5.409, 18.112], [2.837, 0.083, 18.116], [2.569, 5.137, 18.506], [2.917, 2.588, 18.577], [0.022, 5.486, 18.579], [0.378, 2.948, 18.682], [0.144, 7.982, 19.066], [5.414, 2.716, 19.064], [7.288, 1.142, 19.49], [4.413, 0.349, 20.134], [6.498, 6.979, 20.138], [7.293, 4.119, 20.165], [1.547, 1.147, 20.173], [4.434, 4.915, 20.213], [2.342, 7.002, 20.214], [1.54, 4.109, 20.835], [3.418, 2.557, 21.276], [8.703, 5.986, 21.276], [8.45, 2.307, 21.64], [0.083, 8.484, 21.754], [5.915, 2.647, 21.744], [6.248, 0.101, 21.865], [6.02, 5.148, 22.244], [2.579, 8.583, 22.254], [4.432, 7.001, 22.682], [1.595, 6.223, 23.272], [3.654, 4.171, 23.278], [4.444, 1.276, 23.35], [7.426, 7.022, 23.357], [1.568, 2.062, 23.367], [8.236, 4.148, 23.38]]}}], "notes_on_the_results": {"notes": ["in cell 2 the two interfaces together are rich in the semiconductor's anions, as the search could choose among a face's endings and add atoms; a real contact with fewer to draw on could have another barrier", "at electron barriers under 0.15 eV the Fermi level is inside r²SCAN's own conduction band, whose electrons may hold the barrier up", "the search could add or remove atoms at the chemical potentials given, as if from a reservoir, and the interface energy includes what that gained; had the two crystals been their only source, with pure elements left over or the alloy's proportions shifted, the same cells would give 1.54 J/m², or less if those elements reacted in turn", "along (001) this ordered alloy is a stack of pure planes, and the search tried only three of each face's four endings, so which parent compound's layer meets the contact, and a surplus of up to a plane, may come from that limit or from only a slight preference"]}, "run_times": ["structure search with the learned potential PET-MAD, 2 runs (140 to 213 atoms): 723 to 1,194 s each on 16 vCPUs (AMD EPYC).", "r²SCAN relaxation in our DFT code (213 atoms): 323 s on 60 vCPUs (Intel Xeon).", "r²SCAN single point in our DFT code (213 atoms): 1,155 s on 60 vCPUs (Intel Xeon).", "r²SCAN relaxation in our DFT code (140 atoms): 174 s on 16 vCPUs (AMD EPYC).", "r²SCAN single point in our DFT code (140 atoms): 186 s on 60 vCPUs (Intel Xeon)."]}